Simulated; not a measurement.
{"formula": "NpRu2RhB2", "space_group": "Cmmm", "property": "plasma frequency and Fermi velocity", "method": {"name": "r²SCAN", "program": "The DFT code and BoltzTraP2 26.3.1", "known_error": "In our tests on 28 metals, its plasma frequencies missed the measured ones by 13% in the median and were mostly too high, most of all in the magnets Fe and FeSn, at 1.7 and 2.6 times the measured."}, "notes": ["BoltzTraP2 interpolated the bands from 414 irreducible k-points. The sums over the Fermi surface are at 300 K, without spin–orbit coupling. The plasma frequency is Drude's, unscreened. All electrons are taken to have one mean free path λ, which isn't calculated. Correlations that make electrons heavier are left out.", "In reality an actinide's 5f bands are much changed by spin–orbit coupling and by correlation, which are left out, so these figures are only a rough guide wherever those bands reach the Fermi level.", "These are the figures of the magnetic order that is given, and can change much with that order.", "The remaining notes are on the crystal's structure and ground state.", "A partly filled 5f shell has several states in r²SCAN, and a calculation can end in one that is up to 0.1 eV per atom above the lowest, with another gap and another ranking of the magnetic orders. In our tests, r²SCAN's volumes for metals with moments on uranium, plutonium or americium ran from 6% too small to 15% too large.", "The ground state's moments on neptunium are the spins alone, without the orbital moments that spin–orbit coupling brings. The real moments on neptunium, and their order, may be quite different, and in many such metals they vanish.", "DFT can miss strong correlation in the 5f bands of neptunium, so the real states at the Fermi level may be quite different.", "r²SCAN can give a metal moments that are too large, or that the real one lacks, and can choose the wrong order."], "values": {"plasma_frequency_eV": 3.62, "rms_fermi_velocity_1e5_m_per_s": 3.53, "resistivity_times_mean_free_path_1e-16_ohm_m2": 15.8, "lowest_plasma_frequency_eV": 3.06, "highest_plasma_frequency_eV": 4.5, "resistivity_times_mean_free_path_along_best_axis_1e-16_ohm_m2": 11.1, "resistivity_times_mean_free_path_along_worst_axis_1e-16_ohm_m2": 20.9, "spin_polarisation_of_current_percent": -25}, "structure": {"cell": {"a": 5.613, "b": 9.433, "c": 2.963}, "sites": [["Np", "2a", 0, 0, 0], ["Ru", "4f", 0.25, 0.25, 0.5], ["Rh", "2c", 0.5, 0, 0.5], ["B", "4i", 0, 0.3279, 0]], "relaxed_in": "r²SCAN", "starting_structure": "a guess, made by putting other elements into another crystal's structure, and relaxing or resizing it with learned potentials"}, "ground_state": {"method": "r²SCAN", "program": "dft", "energy_above_hull_meV_per_atom": 0, "magnetic_order": "ferromagnetic"}, "notes_on_the_results": {"notes": ["The plasma frequency is 4.50 eV along c, 3.11 along b and 3.06 along a, with a root mean square of 3.62.", "The resistivity times λ is 11.1 × 10⁻¹⁶ Ω m² along c, 19.4 along b and 20.9 along a, with a harmonic mean of 15.8.", "The mean plasma frequency is 2.22 eV for the majority spin and 2.86 eV for the minority spin, which add in squares. In these sums the two spins have 0.42 and 0.10 states per eV and atom, with root-mean-square velocities of 2.41 and 6.34 × 10⁵ m/s. With one relaxation time, the current's spin polarisation is 25%, in favour of the minority spin."]}, "run_times": {"this_property": ["r²SCAN single point with band energies, 3 runs (6 atoms, 2,304 k-points, spin-polarised): from 64 s (bands at 320 k-points) to 86 s (bands at 176 k-points) on 16 vCPUs (Intel Xeon), summing to 3.7 min.", "BoltzTraP2, band interpolation and Boltzmann transport, 2 runs (6 atoms, 13 bands): 10 s (176 irreducible k-points) and 12 s (414 irreducible k-points) on 4 vCPUs (AMD EPYC).", "Together these used 61 vCPU-minutes."]}}